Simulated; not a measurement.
{"formula": "Sn2GeF6", "space_group": "P-1", "property": "Mössbauer parameters", "of": {"nucleus": "119Sn"}, "method": {"name": "r²SCAN", "program": "dft", "known_error": "In our tests its isomer shifts missed 27 measured ones by 0.12 mm/s on average, and its splittings were typically a quarter off, and too large for tin(II)."}, "notes": ["The parameters are for atoms at rest. Velocities are for the γ ray of 23.87 keV. The splitting has the sign of eQVzz, for the excited level's tabulated quadrupole moment Q of −132 mb (Stone, IAEA, INDC(NDS)-0833, 2021). A site's number counts its element's sites in the structure's order.", "The isomer shift is against CaSnO₃ or SnO₂, from the density at the nucleus by a straight line that is fitted to the measured shifts of 27 sites. How well it ranks similar crystals hasn't been tested.", "Spin–orbit coupling is left out, which can move the gradients at and beside Sn. In our tests it moved some heavy elements' by next to nothing, and Bi's in Bi₂Se₃ by over half.", "The remaining notes are on the crystal's structure and ground state.", "The gap of a halide in r²SCAN is typically 25 to 35% too narrow, by our tests."], "values": {"sites": {"Sn1": {"isomer_shift_mm_per_s": 3.51, "quadrupole_splitting_mm_per_s": 2.09, "Vzz_1e21_V_per_m2": -25.2, "asymmetry": 0.13, "Vzz_axis": "at 16° to its shortest bond (to F)"}, "Sn2": {"isomer_shift_mm_per_s": 3.61, "quadrupole_splitting_mm_per_s": 2.05, "Vzz_1e21_V_per_m2": -23.8, "asymmetry": 0.48, "Vzz_axis": "at 38° to its shortest bond (to F)"}}, "mean_isomer_shift_mm_per_s": 3.56}, "structure": {"cell": {"a": 6.992, "b": 7.176, "c": 7.226, "alpha": 86.64, "beta": 85.49, "gamma": 62.11}, "sites": [["Sn", "2i", 0.0809, 0.0355, 0.2592], ["Sn", "2i", 0.4148, 0.3654, 0.2692], ["Ge", "2i", 0.2606, 0.2751, 0.8008], ["F", "2i", 0.1266, 0.3499, 0.2736], ["F", "2i", 0.1751, 1.0119, 0.5245], ["F", "2i", 0.2286, 0.6901, 0.2856], ["F", "2i", 0.3252, 0.442, 0.9493], ["F", "2i", 0.3317, 0.3984, 0.5909], ["F", "2i", 0.4404, 0.9372, 0.1949]], "relaxed_in": "r²SCAN", "starting_structure": "a calculated one from the Alexandria database"}, "ground_state": {"method": "r²SCAN", "program": "dft", "energy_above_hull_meV_per_atom": 34, "magnetic_order": "none"}, "notes_on_the_results": {"notes": ["By Löwdin's projections, Sn1's valence shell holds 1.76 s and 1.14 p electrons, of which the p orbital along the axis of Vzz holds 0.52 electrons, and the two across it 0.31 each on average; Sn2's valence shell holds 1.78 s and 1.09 p electrons, of which the p orbital along the axis of Vzz holds 0.50 electrons, and the two across it 0.29 each on average. These counts move charge from anions to cations, so they compare only between sites with like neighbours, and to about 0.03 electron. In our tests such counts followed large changes of a gradient, but not always those of about 10%. In a few test crystals an s electron was worth about +3.6 mm/s of shift, and a p electron −0.4."]}, "run_times": {"this_property": ["r²SCAN single point with electric field gradients (18 atoms, 140 k-points): 13 s on 16 vCPUs (AMD EPYC).", "r²SCAN single point (18 atoms, 140 k-points): 18 s on 16 vCPUs (AMD EPYC).", "Together these used 8.3 vCPU-minutes."]}}